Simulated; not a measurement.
{"step": "BH* → B* + H*", "face": "Ni(111)", "about": "Part of a network of reactions for the thermal atomic layer deposition of Ni on itself. The slab was cut from the crystal at rev-vdW-DF2's lattice (a = 3.497 Å), and is 6.1 Å thick, with its lowest 50% of atoms held. It's a magnet in rev-vdW-DF2, with up to 0.7 μB on an atom, and the learned potentials that proposed its structures take no spin. In rev-vdW-DF2's tests of this slab with Cl, CO and an adatom, a finer k-mesh than the energies' moved an energy of adsorption by up to 0.01 eV (0.8%), a wider cell (where the site was the same) by 0.007 eV (0.4%), and more held layers by 0.01 eV (0.6%), where the percentages are of those energies' mean size. r²SCAN+rVV10 makes the clean slab a stronger magnet than rev-vdW-DF2 does (0.81 μB an atom against 0.65), and can stand apart on it: counted from CH₄ and H₂, it puts a C atom 0.48 eV higher, against at most 0.13 on the pure metals without spin.", "method": "Plane-wave PAW DFT in our DFT code. rev-vdW-DF2 made the structures and vibrations, from starts that learned potentials proposed, and r²SCAN+rVV10, optB88-vdW and RPBE are single points on those structures. optB88-vdW is close kin to rev-vdW-DF2, so their agreement shows little, and RPBE has no dispersion, so it binds large fragments too weakly. A star marks what is adsorbed. Each fragment is alone in its cell on a clean face, where a film that grows is crowded and rough. Energies are electronic, with no zero-point energy unless they say so. The slab is Ni64, with its lowest 32 atoms held, in a cell of 0.85 nm² by 22.5 Å, with a dipole correction. Its k-mesh is 2×2 shifted for structures and 3×3 shifted for energies, which are extrapolated from a Gaussian smearing of 0.2 eV. Each energy had a search for lower electronic states. rev-vdW-DF2's also tested for a magnet, and the other methods have spin only where it found one. Wavenumbers are with the slab held still, so by the reduced mass the stretch of a bond to one of its atoms is too low, by up to about half where that atom is much the lighter. Reactants and products are each at their lowest found, and apart, from runs that aren't among those timed here. Atoms count as bonded within 1.22 times the sum of their covalent radii plus 0.1 Å, and hollows of different stacking aren't told apart.", "search": "The learned potential PET-MAD began 18 scans and 40 guesses with the bonds half made, and refined the lowest, which it also tried at 24 other places. Another learned potential climbed from 32 copies of the lowest tops. DFT tried 3 of the lowest paths, and a lower one may exist. Moves between sites and conformers are taken to be faster than the step. One calculator jumped between all these structures, which is the likely cause of any warning on its trajectory's energy.", "known_errors": ["Against 15 barriers of small molecules on Ru, Rh, Ir and NiAl, derived from measurements (three are those of functionals that match molecular beams, one of them RPBE), the mean absolute error was 0.41 eV (46% of the mean size) in rev-vdW-DF2, 0.50 (55%) in r²SCAN+rVV10, 0.35 (39%) in optB88-vdW and 0.16 (18%) in RPBE. On average rev-vdW-DF2 put the 7 from the gas 0.56 eV (77%) too low, the 5 splittings on the surface 0.29 eV (31%) too low and the 3 recombinations 0.28 eV (22%) too high. In rev-vdW-DF2, 29 differences between them of over 0.2 eV (0.87 on average) were 58% off, and 86% had the right sign. So rev-vdW-DF2 missed our pass mark (0.2 eV and 25%, with differences under 50% off and 85% right in sign). RPBE met it. Trends between faces are barely tested. No measured case had a halogen, a precursor or a large ligand, or was on Mo or a silicide.", "A random 162 steps were searched again on PET-MAD alone, about three times as hard and from another seed. In rev-vdW-DF2 its top was over 0.1 eV lower (about 14% of a typical barrier) in 24, and that much higher in 11. Only 10 of the lower ones were converged saddles that lead to the products, and those were at most 0.5 eV lower.", "As a test of the program alone, VASP made r²SCAN+rVV10 single points on the same structures for 1099 steps of smaller fragments without spin. Its barriers differed from our DFT code's by a mean 0.004 eV (0.6% of their mean size), and by at most 0.03."], "outcome": "The top is a saddle that was converged on DFT's forces, with a negative curvature along its mode. DFT relaxations from its two sides gave the structures before and after it. Those could stop at 0.05 eV/Å, so either may be a shelf and no true minimum.", "top_above_the_reactants_eV": {"rev-vdW-DF2": 0.8, "r²SCAN+rVV10": 0.74, "optB88-vdW": 0.88, "RPBE": 0.93, "range": "0.19 eV, 23% of their mean size (0.14 eV without RPBE)"}, "reaction_energy_eV": {"rev-vdW-DF2": 0.35, "r²SCAN+rVV10": 0.3, "optB88-vdW": 0.42, "RPBE": 0.51, "range": "0.21 eV, 53% of their mean size (0.12 eV without RPBE)", "signs": "agree"}, "rates": {"about": "By transition-state theory, at kT/h over the highest in free energy of the top and the two sides, with no tunnelling, diffusion or count of equivalent paths. Where two fragments meet, a constant is per site, and is to be multiplied by both coverages. The adsorbate's atoms vibrate harmonically on a rigid slab, with imaginary modes and those under 50 cm⁻¹ raised to that, which understates the entropy of what is loosely bound.", "°C": [200, 300, 400], "forward": {"rev-vdW-DF2_zero_point_change_to_the_top_eV": -0.11, "rev-vdW-DF2_prefactor_over_the_top_at_300_°C_per_s": "2.1e+13", "log10_rate_constant_per_s": {"rev-vdW-DF2": [5.9, 7.3, 8.2], "r²SCAN+rVV10": [6.6, 7.8, 8.7], "optB88-vdW": [5.0, 6.5, 7.6], "RPBE": [4.5, 6.1, 7.2], "range": [2.1, 1.7, 1.5], "range_without_RPBE": [1.6, 1.3, 1.1]}}, "backward": {"rev-vdW-DF2_zero_point_change_to_the_top_eV": -0.08, "rev-vdW-DF2_prefactor_over_the_top_at_300_°C_per_s": "4.7e+13", "log10_rate_constant_per_s": {"rev-vdW-DF2": [9.6, 10.4, 11.0], "r²SCAN+rVV10": [9.8, 10.5, 11.1], "optB88-vdW": [9.5, 10.3, 10.9], "RPBE": [9.9, 10.7, 11.2], "range": [0.4, 0.4, 0.3], "range_without_RPBE": [0.3, 0.2, 0.2]}}}, "in_rev-vdW-DF2": {"apart": {"BH*": "B to 3 Ni", "B*": "B to 3 Ni", "H*": "H to 3 Ni"}, "along_the_path": {"before": {"eV_against_the_top_on_the_structures_mesh": -0.8, "parting_B1–H2_Å": 1.2, "bonded": "B to 3 Ni"}, "top": {"eV_against_the_top_on_the_structures_mesh": 0.0, "parting_B1–H2_Å": 1.38, "bonded": "B to 3 Ni; H to 1 Ni"}, "after": {"eV_against_the_top_on_the_structures_mesh": -0.01, "parting_B1–H2_Å": 1.75, "bonded": "B to 3 Ni; H to 3 Ni"}}, "at_the_top": {"bonds_to_the_slab_Å": {"B1–Ni(s)": [1.82, 1.89, 1.9], "H2–Ni(s)": [1.83]}, "own_bonds_Å": {"B1–H2": 1.38}, "bader_charge_e": -0.03, "bader_charges_e": {"B1": 0.22, "H2": -0.24}, "work_function_eV": {"clean": 5.33, "with_it": 5.29}, "d_band_centre_of_the_bonded_atoms_when_clean_eV": -1.46, "moment_of_the_cell_μB": {"clean": 41.45, "with_it": 39.76}, "largest_move_of_a_slab_atom_Å": 0.13, "wavenumbers_cm-1": "196i 84 388 488 562 1491", "structure_Å": "B1 0.00 0.00 1.15; H2 -1.18 0.70 1.27; Ni(s) -1.40 -0.69 0.07; Ni(s) 1.23 -0.72 0.01; Ni(s) -0.10 1.55 0.07"}}, "run_times": ["a search for a fragment's poses with the learned potential PET-MAD (66 atoms): 139 s on 16 vCPUs (Intel Xeon).", "a search for a step's saddles with the learned potential PET-MAD (66 atoms): 1,012 s on 16 vCPUs (Intel Xeon).", "rev-vdW-DF2 search for a saddle and its ends in our DFT code, with the learned potential PET-MAD choosing the steps, 2 runs (66 atoms): 453 to 1,282 s each on 16 vCPUs (AMD EPYC).", "rev-vdW-DF2 relaxation of a slab in our DFT code (64 atoms): 78 s on 16 vCPUs (AMD EPYC).", "rev-vdW-DF2 single point on a slab in our DFT code, with a search for lower electronic states, 3 runs (64 to 66 atoms): 145 to 208 s each on 16 vCPUs (AMD EPYC, Intel Xeon).", "r²SCAN+rVV10 single point on a slab in our DFT code, with a search for lower electronic states, 2 runs (64 to 66 atoms): 550 to 577 s each on 16 vCPUs (AMD EPYC, Intel Xeon).", "optB88-vdW single point on a slab in our DFT code, with a search for lower electronic states, 2 runs (64 to 66 atoms): 158 to 1,340 s each on 16 vCPUs (AMD EPYC, Intel Xeon).", "RPBE single point on a slab in our DFT code, with a search for lower electronic states, 2 runs (64 to 66 atoms): 316 to 456 s each on 16 vCPUs (Intel Xeon).", "searches for saddles and their ends with a learned potential, and not DFT (66 atoms): 19 s on one shared H100.", "rev-vdW-DF2 force constants of an adsorbate by finite differences in our DFT code (66 atoms): 327 s on 16 vCPUs (Intel Xeon)."]}